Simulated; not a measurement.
{"formula": "CsOsH2Br8", "space_group": "P-1", "property": "magnetic ordering temperature, exchange couplings and magnons", "method": {"name": "r²SCAN+rVV10 fit to collinear orders' energies, with a classical Monte Carlo", "program": "The DFT code and UppASD 6.0.2", "known_error": "On insulators in our tests, it came within a quarter of the measured ordering temperature for 8 of 17, and was mostly too high."}, "notes": ["The couplings are from the energies of collinear orders, with the relaxed crystal held. 14 runs were made, in cells of up to 24 atoms. The k-meshes have 32 to 40 points.", "The Curie–Weiss temperature is much rougher than an ordering temperature, and can have the wrong sign where couplings compete.", "A coupling's neighbours are the number of such pairs that an atom of its first site has, on average.", "With the same couplings, quantum spins S would have mean-field and Curie–Weiss temperatures (S + 1)/S times as large as these classical ones.", "The values leave out spin–orbit coupling.", "The remaining notes are on the crystal's structure and ground state.", "Without a U, the gap in r²SCAN+rVV10 of a compound with moments on an open d shell can be several times too narrow.", "With spin–orbit coupling a gap in r²SCAN+rVV10 is usually too narrow, so it needn't be nearer the real one than the gap without.", "The magnetic orders were compared without spin–orbit coupling, which is strong on Os, and can change which is lowest.", "r²SCAN+rVV10 can choose the wrong magnetic order, or give one to a crystal that really has none."], "caution": "Some of these results are doubtful; see the notes after them.", "values": {"neel_temperature_K": null, "mean_field_temperature_K": 79, "curie_weiss_temperature_K": -127, "model_keeps_the_order": true, "magnon_bandwidth_meV": 18, "fastest_magnon_speed_km_per_s": 15, "mean_spins_with_what_they_induce_μB": {"Os": 3.0}, "chief_couplings": [{"pair": "Os–Os", "distance_Å": 6.56, "neighbours": 2, "spins": "parallel", "J_meV": -3.09}, {"pair": "Os–Os", "distance_Å": 6.58, "neighbours": 2, "spins": "opposed", "J_meV": -7.37}, {"pair": "Os–Os", "distance_Å": 6.6, "neighbours": 2, "spins": "opposed", "J_meV": -4.87}, {"pair": "Os–Os", "distance_Å": 9.18, "neighbours": 2, "spins": "opposed", "J_meV": -1.05}]}, "structure": {"cell": {"a": 6.557, "b": 6.576, "c": 9.179, "alpha": 77.98, "beta": 83.99, "gamma": 60.37}, "sites": [["Cs", "1a", 0, 0, 0], ["Os", "1g", 0, 0.5, 0.5], ["H", "2i", 0.3316, 0.3906, 0.1484], ["Br", "2i", -0.0011, 0.7682, 0.649], ["Br", "2i", 0.3046, 0.155, 0.6617], ["Br", "2i", 0.3146, 0.5417, 0.3404], ["Br", "2i", 0.3405, 0.3288, 0.0012]], "relaxed_in": "r²SCAN+rVV10", "starting_structure": "a calculated one from the Alexandria database"}, "ground_state": {"method": "r²SCAN+rVV10", "program": "dft", "energy_above_hull_meV_per_atom": 4, "magnetic_order": "antiferromagnetic"}, "notes_on_the_results": {"notes": ["They are fitted to E = −Σ J e·e over pairs of unit vectors, so a positive J favours parallel spins. There are 4 couplings, out to 9.2 Å, which take in those of longer bonds. The fit misses the energies by 0.33 meV per spin, where those energies span 27 meV per spin. So large a misfit could hide weak couplings that matter, so the results are rough.", "All of one atom's couplings add up to: Os +20.4 meV. In such a sum each counts as positive where it favours this order. In the model, parallel spins lie 27 meV per spin above this order, with the structure held.", "This order isn't quite stable in the model, but cooling it in UppASD finds nothing that is lower by a thousandth of its energy.", "In a classical Monte Carlo (UppASD) it orders at 39 K, against 79 K in mean field. In one direction the order has next to no stiffness, so the Monte Carlo's figure depends much on the shape of the sample that was simulated, and isn't given as a value.", "The magnons are from linear spin-wave theory without anisotropy. The long waves' speed in the slowest direction couldn't be settled."]}, "run_times": {"this_property": ["r²SCAN+rVV10 single point, 14 runs (24 atoms, spin-polarised): from 6 s to 32 s (both of those: 36 k-points) on 16 vCPUs, summing to 4.5 min.", "UppASD, classical Heisenberg Monte Carlo temperature scan with the model's ground state and spin waves (2 spins and 8 couplings per cell, supercells of some thousands of spins): 35 s on 16 vCPUs (AMD EPYC).", "Together these used 82 vCPU-minutes."]}}